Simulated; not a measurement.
{"formula": "MgMoN2", "space_group": "P6_3/mmc", "property": "point defect", "of": {"defect": "Mo on Mg's site"}, "method": {"name": "HSE06 supercell at one k-point, with the atoms held where r²SCAN left them after a search in PBEsol, and corrected for its size", "program": "VASP 6.6.1, with our DFT code for the band gap and the permittivities, and pydefect 0.10.1 for the correction", "known_error": "This sort of defect wasn't checked systematically, but donors' levels deeper than 0.1 eV were 0.3 eV from measured ones on average, and anion vacancies' 0.5 eV."}, "notes": ["Charges from +3 to −2 were calculated, in a supercell of 96 atoms whose images lie 10.1 Å apart. There, at one mean-value k-point, away from Γ, VASP relaxed 20 defect structures with PBEsol, and then, with r²SCAN, the best at each charge that the defect held. A relaxation stops, often at its first step in the second functional, once it is predicted to gain under 4 meV more in the first or 8 meV in the second, and that gain is counted. One that runs out of steps may have up to 50 meV left. The size correction (after Kumagai and Oba) uses a static permittivity of 11.0 to 17.3 by axis.", "Where Mo has a partly filled d or f shell, its levels are less sure, since its structures and spins are r²SCAN's, and a hybrid too can misplace such a shell.", "Each charge's spin was chosen in PBEsol, at a k-point that splits degenerate levels, so a higher one may be the true one. Only the nearest neighbours are listed, so longer bonds may be left out."], "caution": "Some of these results are doubtful; see the notes after them.", "values": {"host_band_gap_eV": 1.24, "stable_charges": [1, 0], "further_charges_may_be_stable": true, "transition_levels": [{"charges": "+1/0", "above_valence_band_eV": null, "below_conduction_band_eV": null}]}, "structure": {"cell": {"a": 2.909, "c": 10.527}, "sites": [["Mg", "2a", 0, 0, 0], ["Mo", "2c", "1/3", "2/3", 0.25], ["N", "4f", "1/3", "2/3", 0.6275]], "relaxed_in": "r²SCAN", "starting_structure": "a measured one from the Crystallography Open Database"}, "ground_state": {"method": "r²SCAN", "program": "our DFT code", "energy_above_hull_meV_per_atom": 0, "magnetic_order": "none"}, "notes_on_the_results": {"notes": ["VASP then ran HSE06 on four of the defect's structures and on the perfect cell, with the atoms held. Those are the states that were stable in r²SCAN or might become so, and the hybrid hasn't tested any other charge. The valence-band top is the perfect cell's highest level, moved by r²SCAN's step from its k-point to the true top, and the gap of 1.2 eV is HSE06's by our DFT code.", "As the Fermi level rises through the gap, the defect's charge goes from +1 to 0. (+1/0) isn't settled: at a charge of 0, a further electron may well be held like the one before it, but this method can't show by how much. It isn't known whether the defect can turn negative.", "Counting from the valence-band top, the study from r²SCAN's energies, in the same gap, has (+1/0) not settled.", "At a charge of +1, with three unpaired electrons and 78% of the atoms' spin on one Mo, it has 6 N at 2.17 Å, where Mg had 6 N at 2.15 Å.", "These further numbers aren't settled. By HSE06's own states, at +2, +1, 0 and −1, (+1/0) lies 0.15 eV inside the conduction band. The energy of so spread an electron depends on the cell. At its one k-point, the perfect crystal's lowest empty level lies 0.45 eV above the conduction-band bottom, and the electron gains up to 0.14 eV by exchange with itself.", "The remaining notes are on the crystal's structure and ground state.", "At its size, the gap in r²SCAN is typically 20 to 40% too narrow, by our tests, and can be under half the real one."]}, "run_times": {"this_property": ["Our DFT code, r²SCAN single point (8 atoms, 192 k-points): 4 s on 4 vCPUs (AMD EPYC).", "Our DFT code, HSE06 single point with band energies (8 atoms, 243 k-points, bands at 1 k-point): 13 s on 16 vCPUs (AMD EPYC).", "Our DFT code, HSE06 single point (8 atoms, 243 k-points): 11 s on 16 vCPUs (AMD EPYC).", "Our DFT code, r²SCAN single point with band energies (8 atoms, 300 k-points, bands at 4 k-points): 5 s on 4 vCPUs (AMD EPYC).", "Our DFT code, r²SCAN DFPT Γ-point phonons, permittivity and Born charges with their ground state (8 atoms, 243 k-points, 243-point k-mesh for the density and further k-points of its own for the field's response): 12 s on 16 vCPUs (AMD EPYC).", "pydefect, finite-size charge corrections, 22 runs: 2 to 3 s each on 4 vCPUs, summing to 48 s.", "Its runs, timed or not, include those on the perfect crystal, and the semilocal search for the defect's structures."]}}